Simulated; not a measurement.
{"formula": "HfTiS4", "space_group": "P2/m", "property": "lattice thermal conductivity", "of": {"temperature_K": 300}, "method": {"name": "the phonons' Boltzmann equation with three-phonon, four-phonon and isotope scattering, and wave-like tunnelling between branches, on forces from r²SCAN+rVV10", "program": "The DFT code, phono3py 4.13 and FourPhonon 1.3, with our own scripts for the force constants", "known_error": "In our test of r²SCAN+rVV10 near 300 K on 14 crystals of layers or chains, and none of molecules, it was typically a factor of 1.4 from the measured value, and mostly too high."}, "notes": ["Hf and Ti are ordered here on sites with like surroundings, over which a real sample may mix them at random. The conductivity is the ordered model's. Scattering by disorder is left out, so the disordered alloy's may be several times lower, above all where it mixes unlike masses.", "The conductivity is a mean over directions, for the perfect lattice as it is at 0 K, whether or not that survives to this temperature.", "The force constants were fitted to the forces in 244 randomly displaced supercells, with Born charges found by perturbation theory with r²SCAN.", "Across weak bonds the value is the least sure: in three layered crystals, other random supercells moved it by 11 to 24%, and the ratio of the best direction to the worst by up to 37%.", "The strongest bonds set the cubic forces' share, which says little of a loosely held atom.", "The carriers' medians are weighted by the heat that each mode carries, and that of the free path needn't be the product of the other two. These medians follow whichever modes still carry the heat, so more scattering can raise them.", "The carriers' speed along a direction is only its part that way, and the figures that name no direction are of the mean.", "Branches are counted from the lowest at each wavevector.", "The phonons' mesh has 2,057 wavevectors, and a listed mode's share of the heat is that of all its equivalent wavevectors together. The modes nearest Γ also stand for the longer waves that the mesh misses, so their shares, and those of the lowest frequencies, depend on the mesh. The four-phonon rates are sampled at random, so the lifetime and share of a mode that is scattered mostly that way can be far off.", "Tunnelling between branches is in the conductivity, and is left out of the shares of the heat and of the medians.", "An element's sites are numbered in the order in which the structure lists them.", "Wavevectors q are in the reciprocal axes of the conventional cell.", "The values leave out spin–orbit coupling."], "caution": "Some of these results are doubtful; see the notes after them.", "structure": {"cell": {"a": 6.107, "b": 3.527, "c": 5.803, "beta": 90.07}, "sites": [["Hf", "1a", 0, 0, 0], ["Ti", "1e", 0.5, 0.5, 0], ["S", "2m", 0.344, 0, 0.2415], ["S", "2n", 0.1769, 0.5, 0.7517]], "relaxed_in": "r²SCAN+rVV10", "starting_structure": "a calculated one from the Alexandria database"}, "values": {"conductivity_W_per_m_K": 3.2, "conductivity_by_axis_W_per_m_K": {"a": 3.0, "b": 5.3, "c": 1.5}, "isotopically_pure_conductivity_W_per_m_K": 3.3, "conductivity_in_100_nm_grains_W_per_m_K": 2.3, "conductivity_by_axis_within_one_100_nm_grain_W_per_m_K": {"a": 2.1, "b": 4.0, "c": 0.75}, "frequency_below_which_heat_is_carried_in_100_nm_grains_cm-1": {"50%": 59, "90%": 166}, "percent_of_heat_by_the_lowest_three_branches_in_100_nm_grains": 63, "lattice_thermal_diffusivity_mm2_per_s": 1.8, "isochoric_heat_capacity_MJ_per_m3_K": 1.78, "heat_carriers": {"median_free_path_nm": 37, "median_speed_km_per_s": 2.5, "median_lifetime_ps": 12, "percent_of_heat_capacity_that_carries_half_the_heat": 0.87}, "heat_carriers_along_the_best_direction": {"median_speed_km_per_s": 2.7, "median_lifetime_ps": 7.0, "percent_of_heat_capacity_that_carries_half_the_heat": 0.87}, "heat_carriers_along_the_worst_direction": {"median_speed_km_per_s": 1.8, "median_lifetime_ps": 68, "percent_of_heat_capacity_that_carries_half_the_heat": 0.07}, "frequency_below_which_heat_is_carried_cm-1": {"50%": 41, "90%": 134}, "percent_of_heat_by_frequency_cm-1": {"0 to 20": 16, "20 to 40": 32, "40 to 60": 16, "60 to 80": 10, "80 to 100": 7, "100 to 120": 5, "120 to 140": 4, "140 to 160": 2, "160 to 180": 2, "180 to 200": 2, "over 200": 4}, "percent_of_heat_by_branch": {"1": 31, "2": 21, "3": 22, "4": 13, "5": 6, "6": 2, "7 to 18": 5}, "modes_that_carry_the_most_heat": [{"branch": 1, "at": "q = (0, 1/17, 1/11)", "equivalent_wavevectors": 4, "frequency_cm-1": 17, "speed_km_per_s": 2.4, "lifetime_ps": 110, "percent_of_heat": 2.1}, {"branch": 2, "at": "q = (0, 1/17, 1/11)", "equivalent_wavevectors": 4, "frequency_cm-1": 21, "speed_km_per_s": 3.3, "lifetime_ps": 50, "percent_of_heat": 2.0}, {"branch": 3, "at": "q = (0, 1/17, 1/11)", "equivalent_wavevectors": 4, "frequency_cm-1": 33, "speed_km_per_s": 5.3, "lifetime_ps": 18, "percent_of_heat": 1.8}, {"branch": 1, "at": "q = (0, 1/17, 0)", "equivalent_wavevectors": 2, "frequency_cm-1": 10, "speed_km_per_s": 1.7, "lifetime_ps": 260, "percent_of_heat": 1.8}, {"branch": 3, "at": "q = (1/11, 0, 0)", "equivalent_wavevectors": 2, "frequency_cm-1": 28, "speed_km_per_s": 5.6, "lifetime_ps": 27, "percent_of_heat": 1.6}, {"branch": 3, "at": "q = (1/11, 0, −1/11)", "equivalent_wavevectors": 2, "frequency_cm-1": 29, "speed_km_per_s": 5.3, "lifetime_ps": 33, "percent_of_heat": 1.6}, {"branch": 2, "at": "q = (0, 1/17, 0)", "equivalent_wavevectors": 2, "frequency_cm-1": 20, "speed_km_per_s": 3.5, "lifetime_ps": 55, "percent_of_heat": 1.4}, {"branch": 1, "at": "q = (1/11, 1/17, −1/11)", "equivalent_wavevectors": 4, "frequency_cm-1": 18, "speed_km_per_s": 2.1, "lifetime_ps": 94, "percent_of_heat": 1.4}], "heat_capacity_weighted_anharmonic_linewidth_percent_of_frequency": 7.7, "cubic_forces_at_classical_thermal_displacements_percent_of_harmonic": 17, "four_phonon_percent_of_heat_carrying_phonons_scattering": 16, "tunnelling_percent_of_conductivity": 8}, "ground_state": {"method": "r²SCAN+rVV10", "program": "dft", "energy_above_hull_meV_per_atom": 18, "magnetic_order": "none"}, "notes_on_the_results": {"notes": ["The conductivity would be 27% higher without four-phonon scattering, and 3% lower in the relaxation-time approximation.", "Our own correction for the longest sound waves, which phono3py's mesh samples poorly, gives 10% of the conductivity.", "The grains' walls are taken to scatter every phonon. The conductivity in grains includes 0.27 W/(m K) of tunnelling, which was calculated again with the walls' scattering added to the modes' widths. The values by axis within one grain include tunnelling.", "Tunnelling isn't calculated again for the mean values without four-phonon scattering and with one isotope of each element, but is held at 0.26 W/(m K).", "By the fitted force constants, the lowest optical mode at Γ is 39 cm⁻¹, moving the atoms mostly along b, with 81% of its kinetic energy on Ti and 15% on S (15% on S1); and the lowest mode of the waves that double the cell, at q = (0, 0, 1/2), is 25 cm⁻¹, moving the atoms mostly along b, with 51% of its kinetic energy on Ti, 32% on Hf and 17% on S (13% on S2). Under 40 cm⁻¹ the fit can be off by tens of cm⁻¹, and can hide a weak instability. A mode can be low because its atoms are heavy, so these shares needn't show which atom is held most loosely.", "At 300 K its phonons are strongly damped. Heat then also shifts their frequencies, which is left out, and can change the value by a third or more.", "A separate calculation of its harmonic spectrum, by frozen waves, found no imaginary mode at its own wavevectors.", "The remaining notes are on the crystal's structure and ground state.", "At its size, the gap in r²SCAN+rVV10 is typically 20 to 40% too narrow, by our tests, and can be under half the real one."]}, "run_times": {"this_property": ["Drawing of randomly displaced supercells: 1 s on 4 vCPUs (AMD EPYC).", "r²SCAN+rVV10 single point, 160 runs: from 19 s (24 atoms, 2×2×2 k-mesh) to 37 s (24 atoms, 15 k-points) on 4 vCPUs (Intel Xeon), summing to 70 min.", "r²SCAN+rVV10 single point, 88 runs: from 4 s (30 atoms, 10 k-points) to 28 s (30 atoms, 15 k-points) on 16 vCPUs, summing to 16 min.", "r²SCAN DFPT permittivity and Born charges with their ground state (6 atoms, 288 k-points, 1,440-point k-mesh for the density and further k-points of its own for the field's response): 90 s on 16 vCPUs (Intel Xeon).", "phono3py and FourPhonon, phonon Boltzmann transport with three-phonon scattering and randomly sampled four-phonon processes, after a fit of force constants to given forces (6 atoms, 2,057 three-phonon q-points): 5.0 min on 16 vCPUs (AMD EPYC).", "Together these used 11 vCPU-hours."]}}